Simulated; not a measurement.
{"formula": "Fe5Rh3", "space_group": "Cmmm", "property": "relaxed structure and formation energy", "method": {"name": "r²SCAN", "program": "dft", "known_error": "On magnetic metals in our tests, it missed measured formation enthalpies by 0.08 eV per atom and volumes by 2% on average. Its competing phases and elements may have used any of our builds. Put on one zero, their energies agreed within 0.13 meV per atom in nine of ten, but about one magnetic run in fifty ended in another state."}, "notes": ["A learned potential took the relaxation's first steps, and DFT finished it. No distortion of lower symmetry was looked for, except any that an order of spins or orbitals brings, so the crystal may be unstable against one.", "The hull is built from a list of measured and predicted phases of these elements, in the same method. Most of those were relaxed by a learned potential and then loosely by DFT, which in a few left the potential's cell as it was.", "In our tests the cohesive energies of 22 transition metals missed by 0.4 eV per atom on average, and a compound carries its elements' errors in proportion.", "The states at the Fermi level are averaged over about 0.1 eV.", "A label such as Fe1 counts that element's sites, in the structure's order.", "The formation energy is relative to ferromagnetic bcc Fe and fcc Rh.", "Our list of phases has no other structure of this formula, so none was compared.", "r²SCAN puts the magnetic metals Cr, Fe and Co too low in energy beside many of their compounds, so one that has been made can seem unstable, most of all where that element is among its competing phases. In our tests, the formation energies of CoSb, Co₂P, Zr₂Co, HfCo₂, FeGe, FeSi and Cr₃Si lay about 0.1 to 0.2 eV per atom above measured ones, but those of Pt's alloys with Cr or Fe (CrPt₃, FePt, FePt₃ and Fe₃Pt) lay about as far below.", "The calculation leaves out spin–orbit coupling, which is strong on Rh, and can change or remove the moments, and with them the order and any gap.", "r²SCAN can give a metal moments that are too large, or that the real one lacks, and can choose the wrong order."], "structure": {"cell": {"a": 5.93, "b": 8.392, "c": 4.188}, "sites": [["Fe", "2a", 0, 0, 0], ["Fe", "4e", 0.25, 0.25, 0], ["Fe", "4h", 0.2427, 0, 0.5], ["Rh", "2b", 0.5, 0, 0], ["Rh", "4j", 0, 0.2509, 0.5]], "relaxed_in": "r²SCAN", "before_relaxation": {"source": "a calculated one from the Alexandria database", "space_group": "Cmmm", "cell": {"a": 5.956, "b": 8.469, "c": 4.209}, "sites": [["Fe", "2a", 0, 0, 0], ["Fe", "4e", 0.25, 0.25, 0], ["Fe", "4h", 0.241, 0, 0.5], ["Rh", "2b", 0.5, 0, 0], ["Rh", "4j", 0, 0.2513, 0.5]]}}, "values": {"formation_energy_eV_per_atom": -0.213, "energy_above_hull_meV_per_atom": 0, "cohesive_energy_eV_per_atom": 5.17, "band_gap_eV": 0.0, "states_at_fermi_level_per_eV_per_atom": 0.28, "unenhanced_sommerfeld_coefficient_mJ_per_K2_per_mol_of_atoms": 0.65, "density_g_per_cm3": 9.37, "volume_Å3_per_atom": 13.03, "magnetic_order": "ferromagnetic", "kind_of_order_is_decided_in_this_method": true, "net_moment_μB_per_formula_unit": 18.55, "dimensions_of_bonding": 3, "is_polar": false, "nearest_neighbours_Å": {"Fe–Fe": 2.54, "Fe–Rh": 2.55}, "neighbours": {"Fe1": "8 Fe (4 at 2.54 and 4 at 2.57 Å) and 6 Rh at 2.97 Å", "Fe2": "6 Rh at 2.57 Å and 8 Fe (2 at 2.57, 4 at 2.96 and 2 at 2.97 Å)", "Fe3": "8 Fe (2 at 2.54 and 6 at 2.88 to 3.05 Å) and 6 Rh (2 at 2.55 and 4 at 2.59 Å)", "Rh1": "10 Fe (4 at 2.57, 4 at 2.59 and 2 at 2.97 Å) and 4 Rh at 2.96 Å", "Rh2": "10 Fe (8 at 2.55 to 2.59 and 2 at 2.97 Å) and 4 Rh (2 at 2.96 and 2 at 2.97 Å)"}, "lowest_mixture_of_other_formulas": [{"formula": "Fe2Rh", "space_group": "I4/mmm", "share_of_atoms": 0.6, "formation_energy_eV_per_atom": -0.193, "structure_is_from": "OQMD"}, {"formula": "Fe9Rh7", "space_group": "Pm-3m", "share_of_atoms": 0.4, "formation_energy_eV_per_atom": -0.226, "structure_is_by_analogy": true}], "energy_above_that_mixture_meV_per_atom": -6}, "notes_on_the_results": {"notes": ["The relaxed crystal is itself among the listed phases, one from Alexandria."]}, "run_times": {"relaxation_and_ground_state": ["The learned potential PET-OMat, first guess at the structure, which DFT may not use (8 atoms): 11 s on 4 vCPUs (AMD EPYC).", "r²SCAN single point, 9 runs (8 atoms): from 11 s (90 k-points, spin-polarised) to 24 s (420 k-points, spin-polarised, light settings) on 4 vCPUs (AMD EPYC), summing to 2.7 min.", "r²SCAN single point, 16 runs (spin-polarised): from 12 s (8 atoms, 420 k-points, light settings) to 31 s (16 atoms, 256 k-points, light settings) on 16 vCPUs (AMD EPYC), summing to 4.8 min.", "r²SCAN relaxation, 3 runs (8 atoms, 420 k-points, spin-polarised): from 12 s (5 steps) to 39 s (7 steps) on 16 vCPUs (AMD EPYC), summing to 74 s.", "r²SCAN single point with band energies (8 atoms, 864 k-points, bands at 346 k-points, spin-polarised): 24 s on 16 vCPUs (AMD EPYC).", "Together these used 1.9 vCPU-hours."]}}